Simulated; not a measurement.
{"formula": "Ti2MnNiPt2Al2", "space_group": "P-4m2", "property": "optical response and colour of a metal", "method": {"name": "r²SCAN", "program": "dft", "known_error": "In our tests on 21 metals, its reflectance near 633 nm missed the measured one by 4 percentage points in the median, but by 19 to 28 in copper, TiN and AuAl₂, and in an earlier test by 38 in VN."}, "notes": ["The spectrum is that of independent particles, without local fields or spin–orbit coupling. The free electrons' damping isn't calculated, but taken as 0.1 eV. The transitions between bands are smeared by 0.1 eV, and their lifetimes, which would smooth peaks and dips, are left out.", "A reflectance is a flat surface's at normal incidence, and the colour is that of its mirror reflection in daylight. They and ε are means over polarisations. The film is free-standing and has that mean ε, and the sunlight is AM1.5G. The sphere is far smaller than the wavelength, and a value for a range is a mean over photon energy.", "The lowest plasmon is taken as the first energy at which ε₁ rises through zero with an ε₂ under 2, or under 5 if that zero is sharp. The strongest peak of energy loss can lie far higher. Over 8 eV ε₁ often grazes zero, so the plasmon can be many eV wide, and another zero could have counted. Its energy hasn't been tested against measurement."], "values": {"unscreened_plasma_energy_of_free_electrons_eV": 3.04, "polarisation_of_plasmon_and_onset": "none, as they are those of the mean ε", "lowest_plasmon_eV": 17.87, "interband_onset_eV": null, "reflectance_percent": {"450 nm": 55, "550 nm": 54, "633 nm": 50, "650 nm": 49}, "permittivity_at_633_nm": {"ε1": 17, "ε2": 20}, "interband_ε2": {"0.5 eV": 36, "0.75 eV": 23, "1 eV": 17, "1.25 eV": 14, "1.5 eV": 15, "2 eV": 21, "3 eV": 24, "5 eV": 7.5}, "colour_CIELAB": {"L*": 77, "a*": 0, "b*": -2, "C*": 2}, "sunlight_absorbed_by_an_opaque_piece_percent": 50, "daylight_through_a_10_nm_film_percent": 17, "width_of_hyperbolic_range_eV": 0.0, "absorption_of_a_small_sphere_in_water_um2_per_um3": {"400 to 700 nm": 8.3, "700 to 1350 nm": 4.0}, "mean_interband_ε2_from_800_to_2500_nm": 19}, "structure": {"cell": {"a": 4.26, "c": 6.059}, "sites": [["Ti", "2g", 0, 0.5, 0.2499], ["Mn", "1a", 0, 0, 0], ["Ni", "1c", 0.5, 0.5, 0.5], ["Pt", "1b", 0.5, 0.5, 0], ["Pt", "1d", 0, 0, 0.5], ["Al", "2g", 0, 0.5, 0.7476]], "relaxed_in": "r²SCAN", "starting_structure": "a calculated one from the Open Quantum Materials Database"}, "ground_state": {"method": "r²SCAN", "program": "dft", "energy_above_hull_meV_per_atom": 41, "magnetic_order": "none"}, "notes_on_the_results": {"notes": ["The free electrons' plasma energy is 3.04 eV (3.0 across c and 3.1 along c). The mean ε₁ first rises through zero at 0.75 eV, but with an ε₂ of 26 that is too damped to count as a plasmon. The lowest zero that is sharp, or has little loss, is the plasmon at 17.87 eV.", "Up to 8 eV, the mean ε₂ of the transitions between bands has local peaks of 27 at 2.8 eV and 10 at 6.2 eV. It is already over 1 at 0.3 eV, the lowest energy that is looked at, so no onset is given. A clear window, in which it stays under 1 just above the plasmon, is looked for only where the plasmon lies under 5 eV.", "Between 0.5 and 5 eV, a small sphere of it in water absorbs with its most prominent peak at 4.69 eV, where its cross-section for each volume is 66 μm² per μm³ and ε is −1.7 + 7.0i for the polarisation that absorbs most. The sphere's plasmon needs ε₁ near −3.5 and a small ε₂."]}, "run_times": {"this_property": ["r²SCAN single point with independent-particle optics (8 atoms, 490 k-points, 65 empty bands, k·p interpolation between the k-points): 12 min on 4 vCPUs (AMD EPYC)."]}}